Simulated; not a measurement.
{"formula": "Mg3Ir2In", "space_group": "Cmmm", "property": "electric field gradients and quadrupole couplings", "method": {"name": "r²SCAN", "program": "dft", "known_error": "These runs use's own PAW data, which differ from the ground state's."}, "notes": ["The gradients are for atoms at rest. Vzz is the tensor's principal value of largest size. A coupling is the size of eQVzz/h, for the isotope's tabulated quadrupole moment Q (Stone, IAEA, INDC(NDS)-0833, 2021). A site's number counts its element's sites in the structure's order.", "Spin–orbit coupling is left out, which can move the gradients at and beside Ir and In. In our tests it moved some heavy elements' by next to nothing, and Bi's in Bi₂Se₃ by over half."], "caution": "Some of these results are doubtful; see the notes after them.", "structure": {"cell": {"a": 4.207, "b": 12.126, "c": 3.883}, "sites": [["Mg", "2a", 0, 0, 0], ["Mg", "4i", 0, 0.3215, 0], ["Ir", "4j", 0, 0.1641, 0.5], ["In", "2c", 0.5, 0, 0.5]], "relaxed_in": "r²SCAN", "starting_structure": "a calculated one from the Alexandria database"}, "values": {"sites": {"Mg1": {"Vzz_1e21_V_per_m2": 1.53, "asymmetry": 0.03, "isotope": "25Mg", "quadrupole_coupling_size_MHz": 7.36, "highest_NQR_line_MHz": 2.21}, "Mg2": {"Vzz_1e21_V_per_m2": 0.69, "asymmetry": 0.93, "isotope": "25Mg", "quadrupole_coupling_size_MHz": 3.31, "highest_NQR_line_MHz": 0.886}, "Ir": {"Vzz_1e21_V_per_m2": 12.7, "asymmetry": 0.37, "Vzz_axis": "along c", "isotope": "191Ir", "quadrupole_coupling_size_MHz": 252, "highest_NQR_line_MHz": 129}, "In": {"Vzz_1e21_V_per_m2": 11.2, "asymmetry": 0.38, "isotope": "115In", "quadrupole_coupling_size_MHz": 209, "highest_NQR_line_MHz": 34.4}}}, "ground_state": {"method": "r²SCAN", "program": "dft", "energy_above_hull_meV_per_atom": 101, "magnetic_order": "none"}, "notes_on_the_results": {"notes": ["By Löwdin's projections in the DFT code, Ir's d orbitals hold 8.56 electrons, and dxy + dx²−y² − (dxz + dyz)/2 − dz² is −0.10, with z along the axis of Vzz. These counts move charge from anions to cations, so they compare only between sites with like neighbours, and to about 0.03 electron. A positive imbalance makes Vzz more positive, but uneven p orbitals, which aren't counted, often outweigh it.", "The gradient at Ir is less sure than the known error says.", "At Mg1, Mg2 and In, a coarser mesh of k-points may change the gradient by up to a quarter, or by 0.04 × 10²¹ V/m² where it is small.", "Where the asymmetry is near 1, Vzz's sign and axis say little."]}, "run_times": {"this_property": ["r²SCAN single point with electric field gradients (6 atoms, 4,200 k-points): 98 s on 4 vCPUs (Intel Xeon).", "r²SCAN single point with electric field gradients on a coarser k-mesh as a check (6 atoms, 1,872 k-points): 66 s on 4 vCPUs (Intel Xeon).", "r²SCAN single point (6 atoms, 880 k-points): 22 s on 4 vCPUs (Intel Xeon).", "Together these used 12 vCPU-minutes."]}}